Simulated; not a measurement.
{"formula": "AuTi4N2S", "space_group": "P-6m2", "property": "electric field gradients and quadrupole couplings", "method": {"name": "r²SCAN", "program": "dft", "known_error": "These runs use's own PAW data, which differ from the ground state's."}, "notes": ["The gradients are for atoms at rest. Vzz is the tensor's principal value of largest size. A coupling is the size of eQVzz/h, for the isotope's tabulated quadrupole moment Q (Stone, IAEA, INDC(NDS)-0833, 2021). A site's number counts its element's sites in the structure's order.", "Spin–orbit coupling is left out, which can move the gradients at and beside Au. In our tests it moved some heavy elements' by next to nothing, and Bi's in Bi₂Se₃ by over half."], "caution": "Some of these results are doubtful; see the notes after them.", "structure": {"cell": {"a": 3.107, "c": 12.183}, "sites": [["Au", "1a", 0, 0, 0], ["Ti", "2g", 0, 0, 0.3605], ["Ti", "2h", "1/3", "2/3", 0.1801], ["N", "2i", "2/3", "1/3", 0.2669], ["S", "1d", "1/3", "2/3", 0.5]], "relaxed_in": "r²SCAN", "starting_structure": "a calculated one from the Open Quantum Materials Database"}, "values": {"sites": {"Au": {"Vzz_1e21_V_per_m2": -36.6, "asymmetry": 0.0, "Vzz_axis": "along c", "isotope": "197Au", "quadrupole_coupling_size_MHz": 484, "highest_NQR_line_MHz": 242}, "Ti1": {"Vzz_1e21_V_per_m2": 0.34, "asymmetry": 0.0, "isotope": "49Ti", "quadrupole_coupling_size_MHz": 2.01, "highest_NQR_line_MHz": 0.43}, "Ti2": {"Vzz_1e21_V_per_m2": 1.55, "asymmetry": 0.0, "isotope": "49Ti", "quadrupole_coupling_size_MHz": 9.26, "highest_NQR_line_MHz": 1.99}, "N": {"Vzz_1e21_V_per_m2": -0.08, "asymmetry": 0.0, "isotope": "14N", "quadrupole_coupling_size_MHz": 0.038, "highest_NQR_line_MHz": 0.029}, "S": {"Vzz_1e21_V_per_m2": 3.39, "asymmetry": 0.0, "isotope": "33S", "quadrupole_coupling_size_MHz": 5.68, "highest_NQR_line_MHz": 2.84}}}, "ground_state": {"method": "r²SCAN", "program": "dft", "energy_above_hull_meV_per_atom": 53, "magnetic_order": "none"}, "notes_on_the_results": {"notes": ["By Löwdin's projections in the DFT code, Au's d orbitals hold 9.60 electrons, and dxy + dx²−y² − (dxz + dyz)/2 − dz² is +0.08, with z along the axis of Vzz. These counts move charge from anions to cations, so they compare only between sites with like neighbours, and to about 0.03 electron. A positive imbalance makes Vzz more positive, but uneven p orbitals, which aren't counted, often outweigh it.", "The gradient at Au is less sure than the known error says. Those of linear gold(I) were 11 to 38% too small, and those of square-planar gold(III) up to 1.9 mm/s off, most of all where the measured one is near zero.", "At Ti1, Ti2, N and S, a coarser mesh of k-points may change the gradient by up to a quarter, or by 0.04 × 10²¹ V/m² where it is small."]}, "run_times": {"this_property": ["r²SCAN single point with electric field gradients (8 atoms, 4,732 k-points): 2.1 min on 4 vCPUs (Intel Xeon).", "r²SCAN single point with electric field gradients on a coarser k-mesh as a check (8 atoms, 2,400 k-points): 19 s on 4 vCPUs (Intel Xeon).", "r²SCAN single point (8 atoms, 1,024 k-points): 23 s on 4 vCPUs (AMD EPYC).", "Together these used 11 vCPU-minutes."]}}